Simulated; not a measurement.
{"formula": "SrPdAgGe2", "space_group": "I-4m2", "property": "surface energy and work function", "of": {"face": "(0 0 1)", "terminations": ["Sr, with Ge at 1.26 Å beneath it as cut", "Ge, with PdAg at 1.33 Å beneath it as cut"]}, "method": {"name": "r²SCAN on a slab", "program": "dft", "known_error": "In our r²SCAN tests, work functions were 0.2 eV too low on average and up to 0.7 (37 faces of 16 crystals), and five elements' mean surface energies within 21% of measurement; compounds' are untested."}, "notes": ["The surface stress is rough: in our test on one face of a metal, it went from 0.8 to 1.9 N/m with the mesh and the thickness.", "The cut breaks 20.2 Sr–Ge (3.39 Å), 10.1 Sr–Ag (3.42 Å), 10.1 Sr–Pd (3.42 Å) and 5.0 Ge–Ge (2.52 Å) bonds per nm², for the two new faces together.", "The slab's two sides differ, so its energy and stress are their means, and any pair of numbers is in the order of the terminations.", "The slab is bare and stoichiometric. A learned potential (PET-OMat) chose its cut and starting positions, from which r²SCAN relaxed it, with its middle held. A reconstruction may have been missed, and no other thickness was tried."], "values": {"mean_surface_energy_J_per_m2": 1.0, "work_function_eV": [2.41, 4.53], "mean_tensile_surface_stress_averaged_over_directions_N_per_m": -0.6, "outer_atoms_move_out_from_slab_middle_A": [{"Sr": -0.23}, {"Ge": -0.46}]}, "structure": {"cell": {"a": 4.452, "c": 10.378}, "sites": [["Sr", "2a", 0, 0, 0], ["Pd", "2c", 0, 0.5, 0.25], ["Ag", "2d", 0, 0.5, 0.75], ["Ge", "4e", 0, 0, 0.3785]], "relaxed_in": "r²SCAN", "starting_structure": "a calculated one from the Alexandria database", "slab": {"atoms": 30, "thickness_A": 15.6, "surface_cell": {"a": 4.45, "b": 8.9, "gamma": 90.0}}}, "ground_state": {"method": "r²SCAN", "program": "dft", "energy_above_hull_meV_per_atom": 31, "magnetic_order": "none"}, "notes_on_the_results": {"notes": ["Relaxing doubles the face's cell.", "Another cut of this face gives 1.08 J/m², as the mean of its two sides.", "Another cut of this face gives 1.07 J/m²."]}, "run_times": {"this_property": ["The learned potential PET-OMat, first guess at the structure, which DFT may not use (5 atoms): 7 s on 4 vCPUs (Intel Xeon).", "The learned potential PET-OMat, screening and relaxations of candidate slabs, 4 runs (at most 112 atoms): from 50 s (1 face) to 4.1 min (13 faces) on 16 vCPUs (AMD EPYC), summing to 7.1 min.", "r²SCAN relaxation in a fixed cell, 6 runs (cell with vacuum): from 64 s (30 atoms, 36 k-points, 4 steps) to 6.2 min (40 atoms, 30 k-points, 4 steps) on 16 vCPUs, summing to 17 min.", "r²SCAN single point, 9 runs: from 27 s (10 atoms, 1,053 k-points) to 2.5 min (40 atoms, 63 k-points, cell with vacuum) on 16 vCPUs, summing to 11 min.", "r²SCAN single point, 2 runs (5 atoms): 84 s (2,025 k-points) and 2.0 min (2,704 k-points) on 4 vCPUs.", "Together these used 9.4 vCPU-hours.", "These runs were for 6 cuts of its faces together."]}}